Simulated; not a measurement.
{"formula": "Rb2NiF6", "space_group": "Fm-3m", "property": "barrier to an ion's migration", "of": {"ion": "Rb", "charge": 1, "mechanism": "interstitial", "path": "the easiest"}, "method": {"name": "r²SCAN+U (U = 2.4 eV on Ni) in a supercell, on paths from nudged elastic bands in the learned potential PET-MAD", "program": "The DFT code, with UPET 0.3.1 and ASE 3.30 for the paths", "known_error": "For insulators' own interstitials we have compared only four barriers with measurements, and plain r²SCAN was 0.2 to 0.4 eV too low for F in three fluorites, and 0.06 for Ag in AgBr; the highest of those barriers is about 1.0 eV."}, "notes": ["The barrier is the least energy, above the lowest form of one isolated interstitial, at which the hops that were found join into an endless path. The energy to make the interstitial, its binding to other defects, and zero-point motion are left out.", "The supercell has 72 atoms and repeats every 11.9 Å, with the crystal's lattice held. The interstitial is made by adding Rb⁺, against a uniform background charge, so no polaron goes with it.", "The potential's own figures and the hops' lengths come from structures that the learned potential PET-MAD relaxed and DFT didn't. The potential was trained on r²SCAN, and has no notion of charge.", "Within one search, any second potential only recalculates the energies, with no atom moved, and its figures aren't given here.", "Fixed settings of the search for hops, unless a run says otherwise: BFGS relaxes the defect's forms to 0.015 eV/Å or for 150 steps, whichever comes first. Each hop is first relaxed halfway along, in up to 5 of the roomiest ways past the atoms in between. Only hops that may bear on a barrier, and a few more, get a band, by one of those ways. Another way gets one only if its middle lies below that band's top, so a lower way can be missed. A band starts with 5 to 9 images between its ends, and has springs of 1 eV/Å² and the improved tangent. FIRE moves it to 0.3 eV/Å or for 25 steps, and then, with its top image climbing and looser limits for the others, to 0.04 eV/Å or for 80 steps. A band that passes a resting place is split there. A top image that hasn't settled is then moved on its own, by BFGS. A hop is given up if its ends relax to other places, if over 0.12 eV/Å is left on its top image, or if an atom jumps over 2.2 Å between images. In a larger cell BFGS relaxes each form and saddle to 0.01 eV/Å or for 110 steps, with a saddle kept from moving along its unstable mode, or along its band if none is found. It counts as lost there if its fastest atom's distance to one of its 4 nearest neighbours changes by over 0.3 Å. Any band still running 120 minutes into the search is stopped, and so is any relaxation at 180 minutes.", "Fixed settings of the denser bands in PET-MAD: up to 12 hops that still have no saddle, and may decide the easiest path or the barrier that was asked for, get such bands from two starts, and keep the lower. Those have 7 to 35 images between their ends, whatever number the run has set, and springs of 5 eV/Å². FIRE moves them whole for up to 250 steps, and only then do their top images climb, by BFGS. They are given up 220 minutes into the search, and in this potential the search's other two limits on time are 180 minutes longer than usual.", "Fixed settings of DFT's correction of a hop: it takes up to 10 quasi-Newton steps, which start from the potential's force constants and move no atom over 0.2 Å. They end once the next is predicted to change the energy by under 0.02 eV, or 0.06 after the last that is allowed, and that change is added. A saddle whose first forces reach 0.15 eV/Å (rms) is also tested by a step off it, if any step is left.", "The remaining notes are on the crystal's structure and ground state.", "In a compound of low-spin Fe, Co or Ni without moments, the gap in r²SCAN+U can be too wide as well as too narrow."], "caution": "Some of these results are doubtful; see the notes after them.", "values": {"barrier_eV": 1.84, "path_crosses_the_crystal": "in all three directions", "hops_calculated_in_DFT": [{"between": "two like interstitial sites", "atoms_move_by_Å": [3.64, 3.64], "saddle_above_the_lowest_form_eV": 1.84}], "neighbours_of_the_ion_that_moves_farthest": {"at_the_limiting_saddle": "3 F at 2.41 to 2.59 Å, 4 more F at 2.89 to 2.94 Å and 3 Ni at 3.35 to 3.66 Å", "nearest_other_atom_there": "Rb at 2.97 Å", "nearest_F_there_had_they_not_moved": "1.75 to 2.31 Å"}, "by_the_learned_potential_alone": {"barrier_without_size_correction_eV": null, "energies_along_the_limiting_hop_without_size_correction_eV": [0.0, 0.32, 1.22, 1.7, 1.75, 1.65, 1.06, 0.27, 0.0], "limiting_hop_bows_by_Å": 0.3}}, "structure": {"cell": {"a": 8.408}, "sites": [["Rb", "8c", 0.25, 0.25, 0.25], ["Ni", "4a", 0, 0, 0], ["F", "24e", 0.2117, 0, 0]], "relaxed_in": "r²SCAN+U (U = 2.4 eV on Ni)", "starting_structure": "a measured one from the Crystallography Open Database"}, "ground_state": {"method": "r²SCAN+U", "program": "dft", "energy_above_hull_meV_per_atom": 0, "magnetic_order": "none"}, "notes_on_the_results": {"notes": ["As the potential relaxes it in this supercell, without DFT, the interstitial is at (0.00, 0.00, 0.50), with 6 F at 2.50 Å.", "The barrier isn't corrected for the strain between the defect and its periodic copies, which is often worth 0.1 eV. The potential's correction, from a cell of 288 atoms (16.8 Å), wasn't applied, since its energies shift there against each other by up to 0.43 eV, which is more than strain would explain, so the cell's size may matter more than usual. With the larger cell's energies, the potential's own barrier would go from 1.75 to 1.32 eV. No elastic band was run there, and its forms and saddles were only relaxed again, so one of them may have turned into another.", "On the potential's interstitial and saddle, r²SCAN+U found forces of 0.12 eV/Å (rms). Relaxing them in r²SCAN+U moved atoms by up to 0.05 Å. That took 1 step for the interstitial and 1 step for the saddle.", "The potential's own barrier has no value, since the top of a hop that may decide the barrier changes from 1.75 to 1.32 eV between supercells of 72 and 288 atoms. Taken as they stand, its energies give 1.75 eV in this supercell.", "The search follows a limited number of forms and hops, and can miss a lower path. Of 2 candidate hops, all were followed to a saddle, and 1 of those proved to be several hops in a row."]}, "run_times": {"this_property": ["The learned potential PET-MAD, relaxations and nudged elastic bands for an interstitial's hops, then single points of the smaller cell in PET-OMat (73 atoms, at least 2 paths, minima and saddles relaxed again with 289 atoms): 8.6 min on 16 vCPUs (AMD EPYC).", "The learned potential PET-MAD, finite-difference Hessian to precondition DFT's steps, 2 runs (73 atoms): 76 to 89 s each on 4 vCPUs (AMD EPYC).", "r²SCAN+U single point, 4 runs (73 atoms, 1 k-point, charged cell): 12 to 13 s each on 4 vCPUs (AMD EPYC), summing to 50 s.", "Together these used 2.5 vCPU-hours."]}}